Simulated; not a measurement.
{"formula": "CsGa2Bi2", "space_group": "I4/mmm", "property": "relaxed structure and formation energy", "method": {"name": "r²SCAN+rVV10", "program": "dft"}, "notes": ["A learned potential took the relaxation's first steps, and DFT finished it. No distortion of lower symmetry was looked for, except any that an order of spins or orbitals brings, so the crystal may be unstable against one.", "The values with spin–orbit coupling rest on a further run, with no atom moved. All the others leave it out. In our tests on four compounds of Pb, formation energies lay 0.12 eV per atom below measured enthalpies on average without the coupling, and 0.03 below with it.", "The hull is built from a list of measured and predicted phases of these elements, in the same method. Most of those were relaxed by a learned potential and then loosely by DFT, which in a few left the potential's cell as it was.", "Without spin–orbit coupling, which lowers free atoms of Tl, Pb, Bi and Po, the cohesive energy is too high.", "The states at the Fermi level are averaged over about 0.1 eV.", "The formation energy is relative to bcc Cs, α-Ga and rhombohedral Bi.", "Our list of phases has no other structure of this formula, so none was compared."], "structure": {"cell": {"a": 4.721, "c": 15.303}, "sites": [["Cs", "2a", 0, 0, 0], ["Ga", "4d", 0, 0.5, 0.25], ["Bi", "4e", 0, 0, 0.3562]], "relaxed_in": "r²SCAN+rVV10", "before_relaxation": {"source": "a calculated one from the Open Quantum Materials Database", "space_group": "I4/mmm", "cell": {"a": 4.792, "c": 15.814}, "sites": [["Cs", "2a", 0, 0, 0], ["Ga", "4d", 0, 0.5, 0.25], ["Bi", "4e", 0, 0, 0.3545]]}}, "values": {"formation_energy_eV_per_atom": -0.27, "energy_above_hull_meV_per_atom": 0, "cohesive_energy_eV_per_atom": 2.66, "band_gap_eV": 0.0, "states_at_fermi_level_per_eV_per_atom": 0.13, "unenhanced_sommerfeld_coefficient_mJ_per_K2_per_mol_of_atoms": 0.31, "density_g_per_cm3": 6.72, "volume_Å3_per_atom": 34.11, "magnetic_order": "none", "formation_energy_with_spin_orbit_eV_per_atom": -0.248, "band_gap_with_spin_orbit_eV": 0.0, "states_at_fermi_level_with_spin_orbit_per_eV_per_atom": 0.17, "dimensions_of_bonding": 3, "is_polar": false, "nearest_neighbours_Å": {"Ga–Bi": 2.87, "Cs–Bi": 4.0}, "neighbours": {"Cs": "8 Bi at 4.00 Å, 8 Ga at 4.50 Å and 4 Cs at 4.72 Å", "Ga": "4 Bi at 2.87 Å and 4 Ga at 3.34 Å", "Bi": "4 Ga at 2.87 Å and 4 Cs at 4.00 Å"}, "lowest_mixture_of_other_formulas": [{"formula": "CsGaBi4", "space_group": "Pnma", "share_of_atoms": 0.48, "formation_energy_eV_per_atom": -0.238, "structure_is_by_analogy": true}, {"formula": "CsGa7", "space_group": "R-3m", "share_of_atoms": 0.32, "formation_energy_eV_per_atom": -0.165, "structure_is_from": "the Materials Project"}, {"formula": "Cs2GaBi2", "space_group": "Pnma", "share_of_atoms": 0.2, "formation_energy_eV_per_atom": -0.487, "structure_is_by_analogy": true}], "energy_above_that_mixture_meV_per_atom": -5}, "notes_on_the_results": {"notes": ["No moments survive from a start with parallel spins."], "on_the_method": {"known_error": "On compounds with a large volume per atom in our tests, it missed measured formation enthalpies by 0.06 eV per atom and volumes by 1.7% on average. Its competing phases and elements may have used any of our builds. Put on one zero, their energies agreed within 0.13 meV per atom in nine of ten, but about one magnetic run in fifty ended in another state."}}, "run_times": {"relaxation_and_ground_state": ["The learned potential PET-MAD, first guess at the structure, which DFT may not use (5 atoms): 11 s on 4 vCPUs (AMD EPYC).", "r²SCAN+rVV10 single point, 4 runs (5 atoms): from 6 s (75 k-points, spin-polarised) to 13 s (243 k-points, spin-polarised, light settings) on 4 vCPUs (Intel Xeon), summing to 39 s.", "r²SCAN+rVV10 relaxation (5 atoms, 243 k-points, 7 steps): 33 s on 4 vCPUs (Intel Xeon).", "r²SCAN+rVV10 single point with band energies (5 atoms, 288 k-points, bands at 128 k-points): 20 s on 4 vCPUs (Intel Xeon).", "r²SCAN+rVV10 single point with density of states (5 atoms, 147 k-points, 1,176-point k-mesh for the density of states): 15 s on 4 vCPUs (Intel Xeon).", "r²SCAN+rVV10+SOC single point with density of states (5 atoms, 147 k-points, 1,176-point k-mesh for the density of states): 13 s on 16 vCPUs (Intel Xeon).", "Together these used 11 vCPU-minutes."]}}